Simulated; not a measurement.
{"series": "Wet etching by HF, with 3 further water molecules: Ge–H, with SiH₃ or GeH₃ on the centre", "what_changes": "the number of GeH₃ groups on the centre", "about": "These values are gathered from the members' own records, and the series may have further members that aren't given here. A pair of members is compared in the methods that have both. The methods disagree on it if two put it in opposite orders, each by more than any stated margin, and it's otherwise too close to tell if one is within that margin. Signs are counted likewise. A percentage is null where the mean size is within the margin. Agreement between methods doesn't show that they're right.", "quantities": [{"quantity": "the free-energy barrier at 25 °C, in kJ/mol, as the largest rise from the separate reactants, their complex or an intermediate", "methods_and_checks": ["Each cluster is a free molecule, whose name gives the bond that breaks after a dash, or as atoms 1 and 2 of its SMILES, and one step's rate isn't a film's etch rate. The functionals' values are def2-TZVPD single points by PySCF 2.15.1, in SMD water unless another continuum is named, on B3LYP-D4's structures, which a learned potential proposed, and with B3LYP-D4's vibrations. Any CCSD(T) is Psi4 1.11's DLPNO, with MP2's correction to the basis limit and ωB97M-V's solvation. The separate reactants are the cluster alone, and the etchant with its waters, each at 1 mol/L but for water, which is pure. Every method's barrier is along the path whose top is the lowest found by ωB97M-V, though it may start from a minimum beside that path, and every method's highest free energy is on that same path, which needn't be the lowest by the other methods. These calculations missed their check against measurements. ωB97M-V's barriers are 13 kJ/mol (17%) off on average for molecules in water, and order 49 of 53 clearly different pairs rightly, but its differences are about as far off as the measured ones are large. Against films' etch rates it's 27 kJ/mol (30%) off for Si, Ge and their compounds, and 44 (54%) too low for metals' oxides. It orders only 24 of 35 clear pairs of films rightly, and wrongly makes nitride faster than silica in dilute HF, and Ge slower than Si in H₂O₂."], "members": [{"member": "Ge(SiH₃)₃–H", "note": "Direct.", "ωB97M-V": 149.2, "PBE0-D3(BJ)": 146.0, "r²SCAN-D4": 134.9, "LC-ωPBE-D3(BJ)": 151.3, "CCSD(T)": 168.4, "ωB97M-V in C-PCM": 166.5}, {"member": "Ge(GeH₃)(SiH₃)₂–H", "note": "Direct.", "ωB97M-V": 149.5, "PBE0-D3(BJ)": 146.2, "r²SCAN-D4": 135.5, "LC-ωPBE-D3(BJ)": 151.8, "ωB97M-V in C-PCM": 171.8}, {"member": "Ge(GeH₃)₂(SiH₃)–H", "note": "Direct.", "ωB97M-V": 147.4, "PBE0-D3(BJ)": 143.8, "r²SCAN-D4": 133.2, "LC-ωPBE-D3(BJ)": 149.3, "ωB97M-V in C-PCM": 172.6}, {"member": "Ge(GeH₃)₃–H", "note": "Direct.", "ωB97M-V": 148.5, "PBE0-D3(BJ)": 144.3, "r²SCAN-D4": 134.0, "LC-ωPBE-D3(BJ)": 150.2, "ωB97M-V in C-PCM": 172.9}], "agreement": {"margin": 4.0, "all methods": {"on_each_member's_sign": {"agree": 4, "disagree": 0}, "on_each_pair's_order": {"agree": 0, "disagree": 0, "too_close_to_tell": 6}}, "PBE0-D3(BJ) against ωB97M-V": {"on_each_member's_sign": {"agree": 4, "disagree": 0}, "on_each_pair's_order": {"agree": 0, "disagree": 0, "too_close_to_tell": 6}, "mean_difference": -3.57, "mean_absolute_difference_as_percent_of_the_mean_size": 2.4, "mean_absolute_difference_in_changes_between_members_as_percent_of_their_mean_size": null}, "r²SCAN-D4 against ωB97M-V": {"on_each_member's_sign": {"agree": 4, "disagree": 0}, "on_each_pair's_order": {"agree": 0, "disagree": 0, "too_close_to_tell": 6}, "mean_difference": -14.2, "mean_absolute_difference_as_percent_of_the_mean_size": 9.6, "mean_absolute_difference_in_changes_between_members_as_percent_of_their_mean_size": null}, "LC-ωPBE-D3(BJ) against ωB97M-V": {"on_each_member's_sign": {"agree": 4, "disagree": 0}, "on_each_pair's_order": {"agree": 0, "disagree": 0, "too_close_to_tell": 6}, "mean_difference": 2.0, "mean_absolute_difference_as_percent_of_the_mean_size": 1.3, "mean_absolute_difference_in_changes_between_members_as_percent_of_their_mean_size": null}, "ωB97M-V in C-PCM against ωB97M-V": {"on_each_member's_sign": {"agree": 4, "disagree": 0}, "on_each_pair's_order": {"agree": 0, "disagree": 0, "too_close_to_tell": 6}, "mean_difference": 22.3, "mean_absolute_difference_as_percent_of_the_mean_size": 15.0, "mean_absolute_difference_in_changes_between_members_as_percent_of_their_mean_size": null}}}, {"quantity": "the path's highest free energy above the separate reactants at 25 °C, in kJ/mol", "methods_and_checks": ["Each cluster is a free molecule, whose name gives the bond that breaks after a dash, or as atoms 1 and 2 of its SMILES, and one step's rate isn't a film's etch rate. The functionals' values are def2-TZVPD single points by PySCF 2.15.1, in SMD water unless another continuum is named, on B3LYP-D4's structures, which a learned potential proposed, and with B3LYP-D4's vibrations. Any CCSD(T) is Psi4 1.11's DLPNO, with MP2's correction to the basis limit and ωB97M-V's solvation. The separate reactants are the cluster alone, and the etchant with its waters, each at 1 mol/L but for water, which is pure. Every method's barrier is along the path whose top is the lowest found by ωB97M-V, though it may start from a minimum beside that path, and every method's highest free energy is on that same path, which needn't be the lowest by the other methods. These calculations missed their check against measurements. ωB97M-V's barriers are 13 kJ/mol (17%) off on average for molecules in water, and order 49 of 53 clearly different pairs rightly, but its differences are about as far off as the measured ones are large. Against films' etch rates it's 27 kJ/mol (30%) off for Si, Ge and their compounds, and 44 (54%) too low for metals' oxides. It orders only 24 of 35 clear pairs of films rightly, and wrongly makes nitride faster than silica in dilute HF, and Ge slower than Si in H₂O₂."], "members": [{"member": "Ge(SiH₃)₃–H", "ωB97M-V": 149.2, "PBE0-D3(BJ)": 146.0, "r²SCAN-D4": 134.9, "LC-ωPBE-D3(BJ)": 151.3, "CCSD(T)": 168.4, "ωB97M-V in C-PCM": 166.5}, {"member": "Ge(GeH₃)(SiH₃)₂–H", "ωB97M-V": 149.5, "PBE0-D3(BJ)": 146.2, "r²SCAN-D4": 135.5, "LC-ωPBE-D3(BJ)": 151.8, "ωB97M-V in C-PCM": 171.8}, {"member": "Ge(GeH₃)₂(SiH₃)–H", "ωB97M-V": 147.4, "PBE0-D3(BJ)": 143.8, "r²SCAN-D4": 133.2, "LC-ωPBE-D3(BJ)": 149.3, "ωB97M-V in C-PCM": 172.6}, {"member": "Ge(GeH₃)₃–H", "ωB97M-V": 148.5, "PBE0-D3(BJ)": 144.3, "r²SCAN-D4": 134.0, "LC-ωPBE-D3(BJ)": 150.2, "ωB97M-V in C-PCM": 172.9}], "agreement": {"margin": 4.0, "all methods": {"on_each_member's_sign": {"agree": 4, "disagree": 0}, "on_each_pair's_order": {"agree": 0, "disagree": 0, "too_close_to_tell": 6}}, "PBE0-D3(BJ) against ωB97M-V": {"on_each_member's_sign": {"agree": 4, "disagree": 0}, "on_each_pair's_order": {"agree": 0, "disagree": 0, "too_close_to_tell": 6}, "mean_difference": -3.57, "mean_absolute_difference_as_percent_of_the_mean_size": 2.4, "mean_absolute_difference_in_changes_between_members_as_percent_of_their_mean_size": null}, "r²SCAN-D4 against ωB97M-V": {"on_each_member's_sign": {"agree": 4, "disagree": 0}, "on_each_pair's_order": {"agree": 0, "disagree": 0, "too_close_to_tell": 6}, "mean_difference": -14.2, "mean_absolute_difference_as_percent_of_the_mean_size": 9.6, "mean_absolute_difference_in_changes_between_members_as_percent_of_their_mean_size": null}, "LC-ωPBE-D3(BJ) against ωB97M-V": {"on_each_member's_sign": {"agree": 4, "disagree": 0}, "on_each_pair's_order": {"agree": 0, "disagree": 0, "too_close_to_tell": 6}, "mean_difference": 2.0, "mean_absolute_difference_as_percent_of_the_mean_size": 1.3, "mean_absolute_difference_in_changes_between_members_as_percent_of_their_mean_size": null}, "ωB97M-V in C-PCM against ωB97M-V": {"on_each_member's_sign": {"agree": 4, "disagree": 0}, "on_each_pair's_order": {"agree": 0, "disagree": 0, "too_close_to_tell": 6}, "mean_difference": 22.3, "mean_absolute_difference_as_percent_of_the_mean_size": 15.0, "mean_absolute_difference_in_changes_between_members_as_percent_of_their_mean_size": null}}}, {"quantity": "the free energy of the whole reaction with the neutral reagent, between separate molecules with no explicit water at 25 °C, in kJ/mol", "methods_and_checks": ["Each cluster is a free molecule, whose name gives the bond that breaks after a dash, or as atoms 1 and 2 of its SMILES, and one step's rate isn't a film's etch rate. The functionals' values are def2-TZVPD single points by PySCF 2.15.1, in SMD water unless another continuum is named, on B3LYP-D4's structures, which a learned potential proposed, and with B3LYP-D4's vibrations. Any CCSD(T) is Psi4 1.11's DLPNO, with MP2's correction to the basis limit and ωB97M-V's solvation. The separate reactants are the cluster alone, and the etchant with its waters, each at 1 mol/L but for water, which is pure.", "Against eight measured equilibria, ωB97M-V's net reactions are 28 kJ/mol (109%) too favourable for the four in which HF replaces a borate's OH, and 6 (47%) off on average for the rest.", "Against the NBS tables (Wagman et al., J. Phys. Chem. Ref. Data 11, Suppl. 2, 1982), ωB97M-V in SMD hydrates a lone HF 14 kJ/mol (43%) too weakly, and a water 4 kJ/mol (16%) too strongly, which by itself makes the side with HF too high."], "members": [{"member": "Ge(SiH₃)₃–H", "ωB97M-V": -15.0, "PBE0-D3(BJ)": -6.5, "r²SCAN-D4": -20.0, "LC-ωPBE-D3(BJ)": -8.9, "CCSD(T)": -5.6, "ωB97M-V in C-PCM": -17.6}, {"member": "Ge(GeH₃)(SiH₃)₂–H", "ωB97M-V": -18.3, "PBE0-D3(BJ)": -9.7, "r²SCAN-D4": -23.4, "LC-ωPBE-D3(BJ)": -12.1, "CCSD(T)": -9.3, "ωB97M-V in C-PCM": -18.7}, {"member": "Ge(GeH₃)₂(SiH₃)–H", "ωB97M-V": -20.9, "PBE0-D3(BJ)": -12.4, "r²SCAN-D4": -26.2, "LC-ωPBE-D3(BJ)": -14.7, "CCSD(T)": -12.0, "ωB97M-V in C-PCM": -19.5}, {"member": "Ge(GeH₃)₃–H", "ωB97M-V": -24.2, "PBE0-D3(BJ)": -15.7, "r²SCAN-D4": -29.7, "LC-ωPBE-D3(BJ)": -18.0, "CCSD(T)": -15.6, "ωB97M-V in C-PCM": -21.1}], "agreement": {"margin": 4.0, "all methods": {"on_each_member's_sign": {"agree": 4, "disagree": 0}, "on_each_pair's_order": {"agree": 0, "disagree": 0, "too_close_to_tell": 6}}, "PBE0-D3(BJ) against ωB97M-V": {"on_each_member's_sign": {"agree": 4, "disagree": 0}, "on_each_pair's_order": {"agree": 3, "disagree": 0, "too_close_to_tell": 3}, "mean_difference": 8.53, "mean_absolute_difference_as_percent_of_the_mean_size": 43.5, "mean_absolute_difference_in_changes_between_members_as_percent_of_their_mean_size": 1.0}, "r²SCAN-D4 against ωB97M-V": {"on_each_member's_sign": {"agree": 4, "disagree": 0}, "on_each_pair's_order": {"agree": 3, "disagree": 0, "too_close_to_tell": 3}, "mean_difference": -5.22, "mean_absolute_difference_as_percent_of_the_mean_size": 26.7, "mean_absolute_difference_in_changes_between_members_as_percent_of_their_mean_size": 5.6}, "LC-ωPBE-D3(BJ) against ωB97M-V": {"on_each_member's_sign": {"agree": 4, "disagree": 0}, "on_each_pair's_order": {"agree": 3, "disagree": 0, "too_close_to_tell": 3}, "mean_difference": 6.17, "mean_absolute_difference_as_percent_of_the_mean_size": 31.5, "mean_absolute_difference_in_changes_between_members_as_percent_of_their_mean_size": 1.0}, "CCSD(T) against ωB97M-V": {"on_each_member's_sign": {"agree": 4, "disagree": 0}, "on_each_pair's_order": {"agree": 3, "disagree": 0, "too_close_to_tell": 3}, "mean_difference": 8.97, "mean_absolute_difference_as_percent_of_the_mean_size": 45.8, "mean_absolute_difference_in_changes_between_members_as_percent_of_their_mean_size": 8.3}, "ωB97M-V in C-PCM against ωB97M-V": {"on_each_member's_sign": {"agree": 4, "disagree": 0}, "on_each_pair's_order": {"agree": 0, "disagree": 0, "too_close_to_tell": 6}, "mean_difference": 0.375, "mean_absolute_difference_as_percent_of_the_mean_size": 9.6, "mean_absolute_difference_in_changes_between_members_as_percent_of_their_mean_size": 62.6}}}]}